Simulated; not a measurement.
{"formula": "DyNiP", "space_group": "P6_3/mmc", "property": "plasma frequency and Fermi velocity", "method": {"name": "r²SCAN", "program": "Our DFT code and BoltzTraP2 26.3.1", "known_error": "In our tests on 28 metals, its plasma frequencies missed the measured ones by 13% in the median and were mostly too high, most of all in the magnets Fe and FeSn, at 1.7 and 2.6 times the measured."}, "notes": ["BoltzTraP2 interpolated the bands from 10400 irreducible k-points. The sums over the Fermi surface are at 300 K, without spin–orbit coupling. The plasma frequency is Drude's, unscreened. All electrons are taken to have one mean free path λ, which isn't calculated. Correlations that make electrons heavier are left out.", "The remaining notes are on the crystal's structure and ground state.", "Dy is calculated as trivalent, with its 4f electrons held in the core, so their moment and levels are left out. Its PAW file is pslibrary's, regenerated with an added f projector that was set by agreement with VASP."], "values": {"plasma_frequency_eV": 3.57, "rms_fermi_velocity_1e5_m_per_s": 4.15, "resistivity_times_mean_free_path_1e-16_ohm_m2": 17.0, "lowest_plasma_frequency_eV": 3.05, "highest_plasma_frequency_eV": 3.8, "resistivity_times_mean_free_path_along_best_axis_1e-16_ohm_m2": 16.1, "resistivity_times_mean_free_path_along_worst_axis_1e-16_ohm_m2": 19.3}, "structure": {"cell": {"a": 3.872, "c": 15.427}, "sites": [["Dy", "2a", 0, 0, 0], ["Dy", "2b", 0, 0, 0.25], ["Ni", "4f", "1/3", "2/3", 0.1284], ["P", "4f", "1/3", "2/3", 0.623]], "relaxed_in": "r²SCAN", "starting_structure": "a calculated one from the Materials Project"}, "ground_state": {"method": "r²SCAN", "program": "our DFT code", "energy_above_hull_meV_per_atom": 0, "magnetic_order_without_4f_moments": "none"}, "notes_on_the_results": {"notes": ["The plasma frequency is 3.80 eV in the ab plane and 3.05 along c, with a root mean square of 3.57. On their own k-mesh, these sums have 0.47 states per eV and atom at the Fermi level.", "The resistivity times λ is 16.1 × 10⁻¹⁶ Ω m² in the ab plane and 19.3 along c, with a harmonic mean of 17.0."]}, "run_times": {"this_property": ["Our DFT code, r²SCAN single point with band energies (12 atoms, 300 k-points, bands at 38 k-points): 15 s on 4 vCPUs (AMD EPYC).", "Our DFT code, r²SCAN single point with band energies, 24 runs (12 atoms, 300 k-points): from 10 s (bands at 99 k-points) to 41 s (bands at 1,155 k-points) on 16 vCPUs (AMD EPYC), summing to 11 min.", "BoltzTraP2, band interpolation and Boltzmann transport, 5 runs (12 atoms, 11 bands): from 4 s (38 irreducible k-points) to 21 s (1,456 irreducible k-points) on 4 vCPUs (AMD EPYC), summing to 40 s.", "BoltzTraP2, band interpolation and Boltzmann transport, 2 runs (12 atoms, 11 bands): 2.2 min (3,672 irreducible k-points) and 15 min (10,400 irreducible k-points) on 32 vCPUs.", "Together these used 12 vCPU-hours."]}}